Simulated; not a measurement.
{"material": "amorphous SiO₂/largely crystalline HfO₂ with an oxide layer of 75% B and 25% Li", "family": "dipole layers between amorphous silica and largely crystalline hafnia", "design": {"dopant": "Li", "codopant": "B", "share": 75}, "added_cations_1e14_per_cm2": {"B": 5.44, "Li": 1.81}, "method": "Learned potentials made this structure. NEP89 quenched the two films, and PET-MAD relaxed them, and then, with every mass set to 25 u, melted the middle of the stack at 5000 K, held it at 3200 K for 4.5 ps, cooled it to 1400 K in 9 ps and then to 100 K, and relaxed it. r²SCAN at 500 eV (PAW, Γ point, dipole correction) then relaxed it for up to 12 steps, towards 0.12 eV/Å. Atoms tagged 0 stayed where the potentials put them, and those tagged 2 moved as one body. The undoped stacks' and crystalline oxides' values were calculated beforehand in the DFT code, with the same PAW files. A threshold shift is the vacuum step of a blank, which is the same stack with a layer of HfO₂, less this stack's.", "check_against_measurements": "This method missed its check: for six elements, differences between mean shifts were 0.32 V off, where 0.25 was allowed and predicting no change gives 0.44. That supports a large change's direction, and not its size. The other quantities are unchecked. No measured shift was compared for B. No measured shift was compared for Li.", "limits": "There is no silicon channel, gate metal or fixed charge, and the layer was put at the interface by hand. The potentials have no explicit long-range electrostatics. PET-MAD's energies favour large dipoles more than r²SCAN's do, so it probably exaggerates differences between layers. The slab's free faces can set its gap. The melt's height is fixed by an assumed volume for each oxide, which the added thickness mostly repeats.", "note": "This is one small glass. Its step scatters from glass to glass by 0.6 to 1.2 V, depending on the layer, so only the mean of many is a prediction. A state's shares are as the DFT code divides it among the atoms, and another division would give other shares.", "zero_of_the_shifts": "The blank only adds HfO₂ to HfO₂, which should shift nothing, yet its vacuum step lies 0.26 ± 0.05 V from that of the stack with no layer, for an unknown cause. So the zero of these shifts is unsure by about that much, and those from the blank were mostly more negative than the measured ones.", "threshold_shift_of_all_cells_V": {"mean": -0.619, "standard_error": 0.096, "cells": 128, "mean_from_the_stack_with_no_layer": -0.355}, "r2SCAN": {"vacuum_step_hafnia_less_silica_eV": -1.842, "slab_gap_eV": 3.639, "highest_filled_state_shares": {"O": 0.96, "Si": 0.04, "Hf": 0.0, "B": 0.0, "Li": 0.0}, "lowest_empty_state_shares": {"O": 0.4, "Si": 0.0, "Hf": 0.59, "B": 0.01, "Li": 0.0}, "threshold_shift_V": 1.074, "largest_force_left_eV_per_angstrom": 0.097, "dopants": {"B": {"effective_coordination_number": 2.95, "oxygen_bond_angstrom": 1.368, "share_of_its_oxygens_on_Si": 0.38, "share_of_its_oxygens_on_Hf": 0.56}, "Li": {"effective_coordination_number": 3.87, "oxygen_bond_angstrom": 2.09, "share_of_its_oxygens_on_Si": 0.38, "share_of_its_oxygens_on_Hf": 0.62}}, "Si_O_Si_bridges": 45, "oxygens_on_one_Si": 7, "O_O_bonds": 0}, "structure_from_the_learned_potentials": {"cell_angstrom": [10.5, 10.5, 28.0], "elements": "O Si Si O O Si Si O O Si O O O O O O Si Si O O O O O Si O O O O O Si O O Si Si Si O O O O O Si O Si O O Si O Si O O O O O O Si Si Si O Si O Si O O O O O Si Si Si O O O O O Hf O O O O O Hf O Hf O Hf O O O O Hf O O O O O Hf O Hf Hf O Hf O O Hf Hf O O O O Hf O O Hf O O Hf Hf O Hf Hf O Hf Hf O O O Hf O O O O Hf O Hf O O Hf Hf O O O O O O O B O B O B B O Li O O O O Li O O B B", "tags": "100010010110110111110011000011111010011100101100100110011100101100100111222212212121221211222221122221211212112212211212111111212112211222111111111111111111111111", "positions_angstrom": [[0.961, 2.172, 10.614], [0.858, 0.258, 6.404], [0.683, 7.931, 6.056], [0.767, 7.976, 7.686], [7.198, 2.657, 12.83], [5.648, 7.048, 6.311], [1.409, 3.101, 6.469], [4.71, 6.79, 13.298], [6.904, 7.275, 5.258], [4.817, 2.9, 9.615], [8.724, 6.815, 17.043], [8.52, 2.298, 7.932], [5.38, 3.208, 11.108], [5.861, 0.582, 11.63], [2.857, 6.079, 7.776], [4.432, 9.173, 11.019], [3.112, 6.903, 13.383], [5.796, 2.082, 12.193], [9.048, 7.275, 11.103], [2.107, 8.798, 9.791], [10.346, 3.455, 6.211], [1.143, 9.414, 5.522], [0.893, 0.53, 12.924], [9.239, 8.884, 10.968], [4.306, 6.373, 5.655], [8.108, 4.556, 6.71], [7.948, 8.412, 7.343], [8.141, 2.042, 5.458], [7.922, 9.766, 10.984], [7.399, 2.45, 9.08], [8.635, 4.616, 11.435], [2.125, 4.536, 9.974], [6.25, 7.079, 12.832], [8.178, 8.204, 5.722], [6.233, 9.568, 11.016], [1.36, 10.481, 7.927], [1.685, 6.778, 5.528], [3.396, 2.128, 9.787], [6.246, 9.365, 9.329], [2.535, 7.765, 12.162], [8.206, 0.493, 6.012], [6.148, 6.028, 7.459], [8.469, 3.06, 11.841], [6.993, 0.261, 7.107], [2.662, 5.316, 13.5], [3.251, 8.131, 10.706], [1.627, 2.932, 8.056], [8.802, 3.104, 6.535], [10.053, 9.323, 9.625], [5.395, 8.51, 7.04], [6.852, 3.969, 8.961], [8.156, 2.206, 10.482], [3.727, 6.686, 10.11], [9.749, 0.4, 6.526], [2.838, 5.842, 6.182], [1.994, 2.933, 9.62], [8.113, 6.014, 10.779], [6.651, 6.246, 11.465], [6.639, 9.308, 7.775], [1.596, 1.596, 5.836], [0.815, 1.996, 12.228], [2.412, 4.269, 5.896], [7.149, 6.586, 14.094], [5.887, 1.817, 8.976], [9.667, 7.594, 5.533], [8.064, 9.692, 5.017], [3.274, 5.433, 9.203], [0.899, 9.18, 8.777], [7.376, 5.182, 8.027], [8.21, 6.006, 9.136], [9.851, 2.605, 12.556], [4.409, 4.308, 8.898], [4.625, 6.656, 21.171], [4.295, 8.406, 22.982], [3.146, 10.156, 22.556], [7.104, 4.906, 22.936], [2.294, 1.564, 17.129], [9.548, 8.409, 22.979], [7.146, 10.16, 20.977], [10.142, 9.147, 12.263], [0.483, 1.407, 21.45], [7.32, 3.937, 16.793], [5.739, 4.906, 21.458], [2.863, 4.638, 18.609], [3.149, 3.156, 22.554], [1.852, 4.912, 22.932], [0.206, 9.47, 14.538], [7.152, 6.65, 20.975], [3.266, 1.452, 19.368], [7.615, 10.396, 18.897], [4.622, 3.156, 21.163], [4.621, 10.159, 21.172], [9.874, 6.66, 21.166], [1.85, 1.407, 22.922], [9.547, 4.912, 22.983], [1.812, 10.255, 18.784], [6.066, 8.197, 19.284], [8.402, 6.657, 22.559], [5.737, 1.409, 21.461], [9.545, 1.402, 22.978], [8.401, 3.158, 22.564], [4.46, 1.951, 13.142], [1.897, 3.16, 20.97], [1.948, 2.782, 18.755], [7.65, 6.938, 18.825], [7.153, 3.157, 20.978], [0.86, 9.788, 17.087], [9.873, 3.161, 21.174], [6.075, 1.409, 19.354], [9.195, 2.902, 16.365], [9.867, 10.157, 21.161], [7.106, 8.406, 22.928], [1.31, 0.38, 15.528], [1.897, 10.154, 20.969], [1.901, 6.656, 20.97], [6.969, 3.211, 18.724], [1.89, 6.616, 18.807], [4.292, 1.411, 22.982], [5.067, 8.41, 17.435], [3.149, 6.656, 22.557], [5.064, 3.116, 17.708], [4.585, 1.099, 17.793], [4.629, 5.101, 17.747], [8.596, 8.674, 18.922], [8.292, 1.703, 18.046], [0.604, 1.354, 19.353], [0.488, 4.911, 21.455], [1.373, 6.771, 16.822], [1.854, 8.409, 22.926], [3.052, 10.377, 14.518], [8.6, 4.764, 18.983], [8.4, 10.156, 22.558], [7.103, 1.411, 22.937], [7.792, 5.704, 15.751], [2.436, 7.446, 14.791], [4.294, 4.902, 22.977], [0.487, 8.41, 21.451], [5.735, 8.408, 21.458], [1.078, 8.375, 19.321], [5.934, 4.998, 19.283], [0.428, 5.188, 19.34], [10.418, 3.595, 17.805], [6.115, 6.529, 17.089], [3.655, 9.711, 18.11], [4.693, 8.968, 15.567], [4.184, 10.222, 15.29], [3.493, 3.431, 14.675], [3.078, 4.707, 14.64], [9.248, 4.492, 15.227], [9.906, 4.53, 18.69], [3.359, 2.654, 13.538], [3.749, 6.968, 18.157], [3.993, 10.374, 12.6], [6.251, 10.118, 17.545], [10.348, 1.705, 15.42], [3.15, 5.431, 15.854], [4.713, 0.85, 15.844], [10.404, 8.201, 16.45], [2.158, 2.648, 12.895], [6.36, 8.62, 12.414], [0.196, 9.84, 13.247], [2.277, 6.611, 15.843]]}, "structure_after_r2SCAN": {"cell_angstrom": [10.5, 10.5, 28.0], "elements": "O Si Si O O Si Si O O Si O O O O O O Si Si O O O O O Si O O O O O Si O O Si Si Si O O O O O Si O Si O O Si O Si O O O O O O Si Si Si O Si O Si O O O O O Si Si Si O O O O O Hf O O O O O Hf O Hf O Hf O O O O Hf O O O O O Hf O Hf Hf O Hf O O Hf Hf O O O O Hf O O Hf O O Hf Hf O Hf Hf O Hf Hf O O O Hf O O O O Hf O Hf O O Hf Hf O O O O O O O B O B O B B O Li O O O O Li O O B B", "tags": "100010010110110111110011000011111010011100101100100110011100101100100111222212212121221211222221122221211212112212211212111111212112211222111111111111111111111111", "positions_angstrom": [[0.991, 2.272, 10.623], [0.858, 0.258, 6.404], [0.683, 7.931, 6.056], [0.767, 7.976, 7.686], [7.212, 2.753, 12.812], [5.648, 7.048, 6.311], [1.409, 3.101, 6.469], [4.786, 6.792, 13.21], [6.904, 7.275, 5.258], [4.848, 2.931, 9.58], [9.065, 7.155, 16.872], [8.52, 2.298, 7.932], [5.435, 3.282, 11.052], [5.874, 0.655, 11.637], [2.857, 6.079, 7.776], [4.458, 9.263, 10.957], [3.199, 7.008, 13.299], [5.819, 2.173, 12.159], [9.045, 7.344, 11.086], [2.15, 8.805, 9.732], [10.346, 3.455, 6.211], [1.143, 9.414, 5.522], [0.956, 0.571, 12.809], [9.245, 8.956, 11.005], [4.306, 6.373, 5.655], [8.108, 4.556, 6.71], [7.948, 8.412, 7.343], [8.141, 2.042, 5.458], [7.952, 9.874, 10.979], [7.412, 2.456, 9.08], [8.693, 4.672, 11.412], [2.179, 4.584, 9.972], [6.31, 7.116, 12.731], [8.178, 8.204, 5.722], [6.26, 9.644, 10.993], [1.36, 10.481, 7.927], [1.685, 6.778, 5.528], [3.424, 2.173, 9.796], [6.292, 9.371, 9.33], [2.595, 7.837, 12.084], [8.206, 0.493, 6.012], [6.148, 6.028, 7.459], [8.49, 3.122, 11.82], [6.993, 0.261, 7.107], [2.649, 5.463, 13.472], [3.314, 8.185, 10.633], [1.627, 2.932, 8.056], [8.802, 3.104, 6.535], [10.103, 9.366, 9.685], [5.395, 8.51, 7.04], [6.852, 3.969, 8.961], [8.183, 2.249, 10.479], [3.815, 6.732, 10.068], [9.749, 0.4, 6.526], [2.838, 5.842, 6.182], [2.028, 2.987, 9.607], [8.156, 6.057, 10.735], [6.674, 6.263, 11.377], [6.639, 9.308, 7.775], [1.596, 1.596, 5.836], [0.831, 2.077, 12.224], [2.412, 4.269, 5.896], [7.268, 6.687, 13.958], [5.904, 1.815, 8.975], [9.667, 7.594, 5.533], [8.064, 9.692, 5.017], [3.325, 5.467, 9.188], [0.899, 9.18, 8.777], [7.376, 5.182, 8.027], [8.254, 6.003, 9.104], [9.853, 2.645, 12.555], [4.425, 4.321, 8.842], [5.003, 7.043, 20.994], [4.673, 8.792, 22.805], [3.524, 10.543, 22.379], [7.481, 5.293, 22.759], [2.572, 1.874, 16.951], [9.926, 8.796, 22.802], [7.524, 10.546, 20.8], [10.074, 9.194, 12.365], [0.86, 1.793, 21.273], [7.675, 4.295, 16.633], [6.117, 5.292, 21.281], [3.27, 5.016, 18.531], [3.527, 3.542, 22.377], [2.229, 5.298, 22.755], [0.343, 9.648, 14.56], [7.53, 7.037, 20.798], [3.632, 1.855, 19.142], [7.915, 10.737, 18.698], [5.0, 3.543, 20.986], [4.999, 10.545, 20.995], [10.251, 7.046, 20.989], [2.228, 1.793, 22.745], [9.925, 5.298, 22.806], [2.174, 10.634, 18.613], [6.423, 8.625, 19.098], [8.78, 7.043, 22.382], [6.115, 1.795, 21.284], [9.923, 1.789, 22.801], [8.778, 3.544, 22.387], [4.434, 2.097, 13.023], [2.275, 3.547, 20.793], [2.283, 3.166, 18.564], [7.985, 7.296, 18.629], [7.53, 3.543, 20.801], [1.158, 10.098, 16.985], [10.251, 3.547, 20.997], [6.41, 1.78, 19.168], [9.52, 3.227, 16.196], [10.244, 10.543, 20.984], [7.484, 8.792, 22.751], [1.536, 0.63, 15.389], [2.275, 10.54, 20.792], [2.279, 7.042, 20.793], [7.32, 3.567, 18.559], [2.256, 6.98, 18.663], [4.669, 1.797, 22.805], [5.404, 8.778, 17.232], [3.527, 7.042, 22.38], [5.421, 3.485, 17.478], [4.916, 1.473, 17.549], [4.978, 5.459, 17.588], [8.928, 9.041, 18.717], [8.624, 2.064, 17.877], [0.972, 1.744, 19.192], [0.866, 5.297, 21.278], [1.597, 7.023, 16.739], [2.232, 8.795, 22.749], [3.239, 10.575, 14.375], [8.962, 5.126, 18.807], [8.778, 10.542, 22.381], [7.481, 1.797, 22.76], [8.152, 6.006, 15.588], [2.65, 7.659, 14.707], [4.671, 5.289, 22.8], [0.864, 8.796, 21.274], [6.113, 8.794, 21.281], [1.467, 8.747, 19.175], [6.296, 5.365, 19.106], [0.793, 5.534, 19.162], [10.769, 3.958, 17.607], [6.473, 6.905, 16.953], [4.004, 10.084, 17.924], [4.979, 9.249, 15.362], [4.418, 10.479, 15.092], [3.597, 3.608, 14.599], [3.169, 4.878, 14.582], [9.608, 4.809, 15.048], [10.265, 4.893, 18.498], [3.378, 2.805, 13.494], [4.068, 7.341, 17.909], [3.951, 10.549, 12.418], [6.575, 10.508, 17.309], [10.594, 1.962, 15.265], [3.328, 5.633, 15.767], [4.94, 1.126, 15.61], [10.641, 8.514, 16.343], [2.116, 2.75, 12.981], [6.389, 8.656, 12.336], [0.243, 9.928, 13.248], [2.489, 6.832, 15.759]]}, "run_times": ["melt and quench of 2 cells with the learned potential PET-MAD, 64 runs (162 atoms): 2,270 to 5,914 s each on 4 vCPUs (AMD EPYC, Intel Xeon).", "r²SCAN relaxation, 128 runs (162 atoms): 100 to 643 s each on 16 vCPUs (AMD EPYC, Intel Xeon).", "HSE06 single point, 4 runs (162 atoms): 391 to 588 s each on 16 vCPUs (AMD EPYC)."]}